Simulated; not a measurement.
{"fragment": "Ir(acac)(CO)2", "formula": "IrC7H7O4", "covered_by": "Zn*, 25 in the cell, or 15.5 a nm²", "abbreviations": {"acac": "acetylacetonate, C5H7O2"}, "face": "Ir(111)", "about": "Part of a network of reactions for the thermal atomic layer deposition of Ir on itself. The slab was cut from the crystal at rev-vdW-DF2's lattice (a = 3.859 Å), and is 11.1 Å thick, with its lowest 67% of atoms held. In rev-vdW-DF2's tests of this slab with Cl, CO and an adatom, a finer k-mesh than the energies' moved an energy of adsorption by up to 0.02 eV (1.0%), a wider cell (where the site was the same) by 0.05 eV (2.3%), and more held layers by 0.06 eV (2.9%), where the percentages are of those energies' mean size.", "method": "Plane-wave PAW DFT in our DFT code. rev-vdW-DF2 made the structures and vibrations, from starts that learned potentials proposed, and r²SCAN+rVV10, optB88-vdW and RPBE are single points on those structures. optB88-vdW is close kin to rev-vdW-DF2, so their agreement shows little. RPBE has no dispersion, so it binds large fragments too weakly, to the slab and to each other. A star marks what is adsorbed. Energies are electronic, with no zero-point energy unless they say so. PET-MAD ran with D3 dispersion. The slab is Ir150, with its lowest 100 atoms held, in a cell of 1.61 nm² by 30 Å, with a dipole correction. Its k-mesh is 2×2 shifted for structures and 3×3 shifted for energies, which are extrapolated from a Gaussian smearing of 0.2 eV. Each energy had a search for lower electronic states. rev-vdW-DF2's also tested for a magnet, and the other methods have spin only where it found one. In a bond or a structure the slab's atoms are marked (s) and the layer's (l), and z is from the slab's highest atom under the layer alone. Atoms count as bonded within 1.22 times the sum of their covalent radii plus 0.1 Å, and hollows of different stacking aren't told apart. Wavenumbers are with the slab held still, so by the reduced mass the stretch of a bond to one of its atoms is too low, by up to about half where that atom is much the lighter. The layer is held still too, so the stretch of a heavy atom's bond to one of its light atoms can be several times too low. The layer serves as the surface. Its atoms stay near their places in the lowest arrangement found in which all touch the slab, and none of the slab's moves by over about 1.8 Å. Each energy is taken against that layer alone. Whatever the equation names is added to the whole layer. Whether such a layer would form, or last at a process's temperature, isn't tested here.", "the_layer_alone_in_rev-vdW-DF2": {"copies_by_their_bonds": {"Zn to 3 Ir": 25}, "contacts_of_bonding_length_between_copies": {"Zn–Zn": 75}}, "known_errors": ["Against 9 binding energies of H, O and small molecules on Ru, Rh and Ir, derived from measurements, the mean absolute error was 0.33 eV (29% of the mean size) in rev-vdW-DF2, 0.49 (43%) in r²SCAN+rVV10, 0.33 (29%) in optB88-vdW and 0.29 (25%) in RPBE. In rev-vdW-DF2, all of them were too strong. RPBE's error is mostly that of NH₃ and two alkanes, which it binds too weakly or not at all. In rev-vdW-DF2, 7 differences between them of over 0.2 eV (0.61 on average) were 25% off, and 100% had the right sign. So rev-vdW-DF2 missed our pass mark (0.2 eV and 25%, with differences under 50% off and 85% right in sign). Trends between faces are barely tested. No measured case had a halogen, a precursor or a large ligand, or was on Mo or a compound.", "In all 26 whole reactions that were checked against tabulated enthalpies (of metal halides, carbonyls and RuO₄), all four methods put the way from the gaseous precursor to the film too far uphill, by a mean 1.6 to 1.9 eV a molecule (47% to 57% of the mean size). Their spread doesn't show this error, and how it's shared among the steps is unknown.", "That check is of clean faces. Among spectators only two values were checked, water's binding among O on Ru and CO's barrier to burning among O on Rh (with 0.44 of a layer, against the measured 0.5), and the mean absolute error was 0.18 eV (20% of the mean size) in rev-vdW-DF2, 0.33 (37%) in r²SCAN+rVV10, 0.18 (21%) in optB88-vdW and 0.27 (30%) in RPBE. These are too few for a pass.", "A lower arrangement may exist. A fragment that is no step's reactant has seldom had such a start.", "Of 161 random states and tops on covered faces, a search twice as long from another seed found one lower by over 0.1 eV for 29 (18%), by 1.12 eV at most, and only a higher one for 25. It found one for 1 of the 2 that had none.", "In 14 random cases with no spin in the narrower cells, VASP's r²SCAN+rVV10 gave the saddles' heights over their two ends within 0.008 eV of this program's on average (1.0% of their mean size), and 0.04 eV at worst."], "search": "The learned potential PET-MAD relaxed 112 starts, and then 96 changes to the lowest. The starts brought the free molecule down onto the layer, and as that could bond its centre to the surface, 72 more were docked. Another learned potential relaxed the lowest again, with more starts. DFT relaxed 4 of the proposed structures.", "reaction": "Ir(acac)(CO)2(g) → Ir(acac)(CO)2*", "its_energy_eV": {"covered": {"rev-vdW-DF2": -0.87, "r²SCAN+rVV10": -1.14, "optB88-vdW": -1.09, "RPBE": 0.42, "range": "1.56 eV, 177% of their mean size (0.27 eV without RPBE)", "signs": "differ, but only by RPBE's"}, "clean": {"rev-vdW-DF2": -2.99, "r²SCAN+rVV10": -3.57, "optB88-vdW": -3.0, "RPBE": -0.96}}, "rise_from_the_clean_face_eV": {"rev-vdW-DF2": 2.12, "r²SCAN+rVV10": 2.42, "optB88-vdW": 1.91, "RPBE": 1.39, "range": "1.03 eV, 53% of their mean size (0.51 eV without RPBE)", "signs": "agree"}, "in_rev-vdW-DF2": {"bonded": "Ir to 1 Zn", "bonded_on_the_clean_face": "Ir to 3 Ir; C to 1 Ir (×2)", "bonds_to_the_slab_Å": {"Ir1–Zn(l)": [3.01]}, "own_bonds_Å": {"C2–C6": 1.5, "Ir1–O7": 2.05, "C6–O7": 1.29, "C6–C8": 1.4, "C8–C10": 1.4, "C10–C11": 1.5, "Ir1–O15": 2.05, "C10–O15": 1.29, "Ir1–C16": 1.85, "C16–O17": 1.16, "Ir1–C18": 1.85, "C18–O19": 1.16}, "bader_charge_e": -0.11, "bader_charges_e": {"Ir1": 0.79, "C2": 0.01, "C6": 0.72, "O7": -1.11, "C8": -0.05, "C10": 0.73, "C11": 0.01, "O15": -1.11, "C16": 0.96, "O17": -1.11, "C18": 0.96, "O19": -1.11}, "work_function_eV": {"the_layer_alone": 4.69, "with_it": 4.22}, "wavenumbers_cm-1": "14 16 22 36 61 67 74 79 84 91 94 98 160 165 188 228 255 276 403 445 483 515 522 522 528 546 606 626 641 678 788 930 943 997 1009 1012 1019 1185 1269 1344 1346 1371 1408 1413 1421 1433 1522 1523 1984 2040 2943 2945 2998 2998 3045 3046 3111", "structure_Å": "Ir1 0.00 0.00 5.29; C2 4.28 -0.45 5.87; H3 4.27 -0.94 6.86; H4 5.13 0.24 5.83; H5 4.40 -1.24 5.12; C6 2.97 0.26 5.67; O7 1.97 -0.53 5.44; C8 2.91 1.65 5.75; H9 3.84 2.18 5.93; C10 1.74 2.42 5.66; C11 1.80 3.91 5.87; H12 1.18 4.41 5.12; H13 2.83 4.29 5.82; H14 1.38 4.15 6.86; O15 0.56 1.96 5.44; C16 -0.49 -1.78 5.42; O17 -0.78 -2.89 5.60; C18 -1.78 0.49 5.42; O19 -2.88 0.81 5.60; Zn(l) -0.34 -0.19 2.31"}, "notes": ["Ir(acac)(CO)2* is bound differently on the clean face (Ir to 3 Ir; C to 1 Ir (×2)), so the two faces' values are of unlike states."], "run_times": ["a search for a fragment's layers with the learned potential PET-MAD (179 atoms): 5,122 s on 16 vCPUs (AMD EPYC).", "anneals by molecular dynamics, and relaxations with a learned potential, and not DFT (175 atoms): 144 s on one shared H100.", "relaxations with a learned potential, and not DFT, 2 runs (175 to 194 atoms): 4 to 48 s each on one shared H100.", "rev-vdW-DF2 relaxation of a slab in our DFT code, 6 runs (175 to 194 atoms): 151 to 1,748 s each on 16 vCPUs (AMD EPYC, Intel Xeon).", "a run of our DFT code that needed more memory, 3 runs (175 to 194 atoms): 319 to 947 s each on 16 vCPUs (AMD EPYC, Intel Xeon).", "rev-vdW-DF2 single point on a slab in our DFT code, with a search for lower electronic states, 3 runs (175 to 194 atoms): 1,021 to 1,450 s each on 32 vCPUs (AMD EPYC, Intel Xeon).", "a search for a fragment's poses with the learned potential PET-MAD (194 atoms): 4,170 s on 16 vCPUs (Intel Xeon).", "r²SCAN+rVV10 single point on a slab in our DFT code, with a search for lower electronic states, 2 runs (175 to 194 atoms): 1,461 to 2,594 s each on 16 vCPUs (Intel Xeon).", "optB88-vdW single point on a slab in our DFT code, with a search for lower electronic states, 2 runs (175 to 194 atoms): 401 to 445 s each on 16 vCPUs (AMD EPYC, Intel Xeon).", "RPBE single point on a slab in our DFT code, with a search for lower electronic states, 2 runs (175 to 194 atoms): 221 to 297 s each on 16 vCPUs (AMD EPYC).", "rev-vdW-DF2 single point on a slab in our DFT code, with a search for lower electronic states (175 atoms): 119 s on 16 vCPUs (AMD EPYC).", "rev-vdW-DF2 force constants of an adsorbate by finite differences in our DFT code, 4 runs (194 atoms): 1,721 to 4,122 s each on 16 vCPUs (AMD EPYC, Intel Xeon)."]}